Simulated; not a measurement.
{"formula": "Zr12InAl3", "space_group": "P4/mmm", "property": "orbital make-up of the electronic states", "method": {"name": "r²SCAN, with Löwdin's projections of the states", "program": "our DFT code", "known_error": "In our tests on 61 crystals, our DFT code and VASP agreed within 0.05 eV on a centre and 1 point on a share nine times in ten, but another choice of orbitals often changes a share by 10 to 60% of itself, and typically moves a centre by 0.1 eV, or by 0.3 for an early metal's d and 0.7 for a metal's p."}, "notes": ["Our DFT code projects the states on free atoms' orbitals, made orthogonal by Löwdin's method, and our own script averages over energy, so counts and shares are approximate.", "A shell's centre is the mean energy of the middle 80% of its filled states, over all its element's atoms, and its marks are the means around their 10% and 90% points. Its count includes its share of the bonds, so a formally empty shell has one too.", "Energies are from the Fermi level, and states are counted down to −17 eV. A shell may have gaps between its marks, so its centre is a mean and needn't be a level. Weight in a distant band can pull a mark far out, and the centre too.", "Densities of states are of both spins, and are converged to about 5%, except beside narrow peaks and in dips. Those at the Fermi level are averaged over about 0.1 eV, so beside a steep edge they take in its tail.", "The rest of the states lies in shells that aren't named, such as most elements' outer s, or in no orbital, as between the atoms. Most metals' empty p shells aren't projected on, so their neighbours' counts and shares take in part of that weight.", "These states are calculated without spin–orbit coupling, which would split In 5p."], "structure": {"cell": {"a": 4.401, "c": 17.59}, "sites": [["Zr", "1a", 0, 0, 0], ["Zr", "1b", 0, 0, 0.5], ["Zr", "2g", 0, 0, 0.2525], ["Zr", "4i", 0, 0.5, 0.1296], ["Zr", "4i", 0, 0.5, 0.3762], ["In", "1c", 0.5, 0.5, 0], ["Al", "1d", 0.5, 0.5, 0.5], ["Al", "2h", 0.5, 0.5, 0.2521]], "relaxed_in": "r²SCAN", "starting_structure": "a calculated one from the Alexandria database"}, "values": {"filled_shells": {"Zr 4d": {"electrons_per_atom": 3.1, "centre_eV": -1.51, "lower_mark_eV": -3.5, "upper_mark_eV": -0.3}, "In 5s": {"electrons_per_atom": 1.1, "centre_eV": -6.34, "lower_mark_eV": -7.2, "upper_mark_eV": -4.5}, "In 5p": {"electrons_per_atom": 2.5, "centre_eV": -2.35, "lower_mark_eV": -3.9, "upper_mark_eV": -1.0}, "Al 3p": {"electrons_per_atom": 2.4, "centre_eV": -2.26, "lower_mark_eV": -3.7, "upper_mark_eV": -1.0}}, "states_at_the_fermi_level_per_eV_per_atom": 0.69, "mean_states_per_eV_per_atom_in_ranges_from_the_fermi_level": {"−1.5 to 0 eV": 0.92, "−0.3 to 0 eV": 0.83, "0 to 0.3 eV": 0.64, "0 to 1.5 eV": 0.86}, "shares_at_the_fermi_level_percent": {"Zr 4d": 82, "Al 3p": 5, "In 5p": 2, "the rest": 10}, "states_at_the_fermi_level_per_eV_per_atom_of_its_element": {"Zr 4d": 0.75, "In 5s": 0.014, "In 5p": 0.22, "Al 3p": 0.2}}, "ground_state": {"method": "r²SCAN", "program": "our DFT code", "energy_above_hull_meV_per_atom": 1, "magnetic_order": "none"}, "notes_on_the_results": {"notes": ["Within 1.5 eV of the Fermi level the density of states, per eV and atom and averaged over about 0.1 eV, is highest (1.63) at +0.60 eV. It stays above half of that from +0.28 to +0.97 eV. Within 1.5 eV of the Fermi level it is lowest (0.17) at +1.35 eV."]}, "run_times": {"this_property": ["Our DFT code, r²SCAN single point with density of states (16 atoms, 192 k-points, 900-point k-mesh for the density of states): 38 s on 16 vCPUs (AMD EPYC)."]}}